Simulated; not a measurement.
{"material": "amorphous Hf₄₈Al₃₀Zr₂₂ oxide", "family": "amorphous high-κ oxides", "design": {"base": "Hf", "second": "Zr", "second_percent": 22, "third": "Al", "third_percent": 30, "fourth": null, "fourth_percent": 0, "nitrogen": 0}, "nominal_atomic_percent": {"Al": 10.53, "Hf": 16.84, "O": 64.91, "Zr": 7.72}, "method": "One cell of this glass, which learned potentials quenched from the melt and DFT then relaxed. One cell's values scatter about the glass's. Springs kept the hot anions from pairing. So fast a quench leaves more disorder than a real glass has, and the composition may really crystallise or unmix. VASP then calculated the cells in r²SCAN+rVV10 at one k-point, without spin. A cell counts as relaxed if no force is over 0.15 eV/Å. A learned potential proposes how the ions follow a strain or a field, and directions in which it slides are pinned. That can leave one cell's modulus a fifth too high. The moduli are Voigt's averages, an upper bound. Neighbours are counted within 1.32 times the cation's usual distance to its three nearest anions, and their means are over the cations. The mean bond length averages each kind of bond's median. The formation energy is from the elements' crystals and molecules, whose runs had their own cutoff and k-meshes, with no correction. The electrons' responses are plain r²SCAN's. The spectrum is of independent electrons on a finer mesh, with the empty bands raised by HSE06's shift. Tauc's line is fitted where α is 30,000 to 200,000 per cm, and no gap is given where it ends well below the cells' lowest transitions. The index is at 633 nm, from ε∞ in a finite field, with that spectrum's dispersion.", "check_against_measurements": {"summary": "Against measurements on dense films and bulk glasses of oxides and oxynitrides, this method's mean error, and its root-mean-square error in a change, were: density 1% low and 5% (45 cases); Young's modulus 18% low and 21% (29 cases); index 1% high and 3% (34 cases); dielectric constant κ 3% low and 37% (76 cases); Tauc gap 13% low and 23% (31 cases, and 1 with no value). Over amorphous materials of all sorts, they were 1% high and 2% for 50 bond lengths, and 1% high and 13% for 53 coordination numbers. No formation energy or thermal conductivity was compared.", "properties": {"density": {"bar": "met", "least_change_taken_as_resolved": "12%"}, "Young's modulus": {"bar": "missed, with an error in a change of 21% (23% among films), against a bar of 11% and 64% for predicting no change", "least_change_taken_as_resolved": "26%"}, "refractive index": {"bar": "missed, with an error in a change of 4.1% among films, against a bar of 3.5% and 19% for predicting no change", "least_change_taken_as_resolved": "7%"}, "dielectric constant κ": {"bar": "missed, with an error in a change of 37% (45% among films), against a bar of 15% and 90% for predicting no change", "least_change_taken_as_resolved": "57%"}, "Tauc gap": {"bar": "missed, with an error in a change of 23%, against a bar of 9% and 39% for predicting no change", "least_change_taken_as_resolved": "26%"}, "mean bond length": {"bar": "missed, with an error in a change of 2.7% among films, against a bar of 2% and 22% for predicting no change", "least_change_taken_as_resolved": "4%"}, "mean coordination number": {"bar": "missed, with an error in a change of 13% (15% among films), against a bar of 10% and 69% for predicting no change", "least_change_taken_as_resolved": "17%"}}}, "atoms_in_the_cell": {"Al": 10, "Hf": 16, "O": 63, "Zr": 8}, "density_g_per_cm3": 7.001, "youngs_modulus_gpa": 155.924, "mean_coordination": 6.029, "mean_bond_length_angstrom": 2.051, "formation_energy_ev_per_atom": -3.579, "bulk_modulus_gpa": 146.197, "shear_modulus_gpa": 58.962, "failures": [], "structure_from_the_learned_potential": {"cubic_cell_side_angstrom": 10.511, "positions_angstrom": {"Al": [[6.067, 8.349, 8.91], [8.464, 8.907, 3.284], [9.804, 3.466, 4.79], [4.406, 2.408, 5.545], [5.428, 3.762, 2.472], [7.407, 2.607, 0.223], [4.277, 0.08, 4.005], [6.363, 5.117, 9.243], [0.026, 6.321, 3.649], [3.117, 8.239, 0.057]], "Hf": [[5.082, 5.224, 5.812], [0.888, 8.308, 7.989], [2.997, 8.091, 5.339], [2.935, 5.983, 2.528], [3.403, 0.12, 8.506], [3.656, 5.945, 8.664], [0.228, 0.964, 9.341], [1.914, 2.646, 7.214], [9.553, 1.278, 2.578], [6.266, 9.952, 6.291], [1.099, 9.421, 2.728], [8.64, 9.73, 0.137], [0.111, 7.078, 0.539], [5.488, 0.37, 0.621], [7.214, 2.601, 5.462], [9.382, 4.328, 8.257]], "O": [[7.511, 3.815, 9.404], [6.94, 6.665, 9.866], [1.128, 0.945, 2.782], [2.055, 7.144, 9.328], [10.152, 5.252, 5.001], [0.759, 4.421, 7.403], [10.197, 2.908, 9.566], [9.069, 1.67, 4.571], [5.664, 1.092, 5.083], [9.85, 8.83, 6.727], [8.066, 3.881, 4.052], [1.517, 9.87, 9.075], [3.996, 7.36, 1.45], [3.3, 3.881, 5.92], [3.448, 1.708, 4.14], [1.027, 2.956, 5.266], [1.739, 2.91, 1.039], [8.896, 6.12, 7.596], [1.735, 4.878, 3.716], [7.151, 7.715, 2.549], [9.651, 5.73, 2.197], [3.81, 9.856, 10.414], [0.4, 1.191, 7.157], [2.87, 4.089, 8.693], [4.54, 1.639, 9.799], [1.641, 8.486, 1.022], [9.651, 8.44, 1.734], [7.687, 0.904, 6.659], [10.198, 0.422, 0.73], [5.739, 3.338, 6.576], [1.242, 7.182, 6.185], [5.454, 3.666, 4.234], [5.924, 2.592, 1.275], [8.076, 10.391, 2.236], [5.312, 9.883, 8.137], [4.751, 9.208, 5.192], [2.689, 9.111, 7.085], [9.925, 8.187, 9.572], [1.437, 7.389, 3.487], [6.285, 5.297, 2.073], [9.146, 10.479, 8.84], [9.094, 7.325, 4.154], [8.811, 3.402, 6.501], [5.57, 5.637, 7.767], [7.334, 0.906, 10.393], [1.542, 5.635, 1.114], [6.851, 6.161, 5.217], [10.453, 3.2, 2.99], [3.538, 1.45, 6.869], [7.751, 9.282, 5.053], [2.164, 1.767, 9.081], [2.699, 9.565, 3.935], [6.975, 8.248, 7.387], [3.71, 4.062, 2.119], [3.473, 6.318, 6.707], [6.562, 9.033, 0.048], [8.756, 2.793, 1.321], [4.56, 7.592, 9.513], [9.922, 5.395, 10.058], [4.809, 4.869, 10.141], [3.936, 6.419, 4.326], [4.961, 0.012, 2.423], [10.007, 9.859, 3.941]], "Zr": [[7.773, 5.767, 3.417], [3.446, 3.177, 10.382], [5.982, 7.144, 1.057], [1.631, 5.216, 5.772], [9.46, 0.196, 6.035], [1.988, 2.78, 3.238], [8.394, 7.377, 6.226], [10.466, 3.98, 0.919]]}}, "structure_relaxed_by_dft": {"cubic_cell_side_angstrom": 10.487, "positions_angstrom": {"Al": [[6.069, 8.301, 8.881], [8.438, 8.884, 3.273], [9.758, 3.465, 4.784], [4.399, 2.41, 5.528], [5.41, 3.755, 2.48], [7.381, 2.598, 0.213], [4.258, 0.077, 4.007], [6.34, 5.103, 9.218], [0.063, 6.284, 3.64], [3.11, 8.221, 0.051]], "Hf": [[5.075, 5.218, 5.793], [0.877, 8.292, 7.97], [2.973, 8.084, 5.303], [2.932, 5.976, 2.519], [3.409, 0.108, 8.475], [3.635, 5.93, 8.637], [0.259, 0.957, 9.36], [1.915, 2.638, 7.201], [9.512, 1.287, 2.579], [6.262, 9.914, 6.276], [1.078, 9.423, 2.698], [8.623, 9.7, 0.142], [0.108, 7.059, 0.536], [5.49, 0.356, 0.622], [7.19, 2.591, 5.469], [9.365, 4.325, 8.255]], "O": [[7.492, 3.806, 9.379], [6.925, 6.649, 9.833], [1.115, 0.971, 2.816], [2.043, 7.123, 9.304], [10.082, 5.249, 5.004], [0.763, 4.418, 7.406], [10.196, 2.908, 9.544], [9.06, 1.674, 4.575], [5.65, 1.082, 5.069], [9.83, 8.82, 6.708], [8.027, 3.844, 4.025], [1.526, 9.84, 9.065], [3.978, 7.349, 1.445], [3.283, 3.878, 5.882], [3.432, 1.703, 4.14], [1.009, 2.973, 5.263], [1.741, 2.888, 1.041], [8.922, 6.125, 7.588], [1.666, 4.925, 3.7], [7.141, 7.693, 2.546], [9.643, 5.718, 2.182], [3.809, 9.831, 10.382], [0.411, 1.191, 7.153], [2.887, 4.065, 8.657], [4.557, 1.628, 9.759], [1.636, 8.469, 1.006], [9.619, 8.426, 1.725], [7.673, 0.89, 6.652], [10.21, 0.398, 0.766], [5.713, 3.329, 6.578], [1.219, 7.174, 6.157], [5.424, 3.648, 4.24], [5.898, 2.585, 1.272], [8.034, 10.372, 2.222], [5.309, 9.836, 8.116], [4.73, 9.182, 5.182], [2.673, 9.089, 7.065], [9.896, 8.169, 9.548], [1.438, 7.404, 3.459], [6.27, 5.281, 2.077], [9.153, 10.466, 8.836], [9.098, 7.312, 4.124], [8.783, 3.407, 6.499], [5.548, 5.622, 7.744], [7.326, 0.901, 10.352], [1.549, 5.609, 1.092], [6.856, 6.127, 5.202], [10.414, 3.207, 2.99], [3.539, 1.451, 6.851], [7.732, 9.243, 5.031], [2.18, 1.758, 9.065], [2.669, 9.572, 3.93], [6.969, 8.208, 7.356], [3.69, 4.059, 2.145], [3.445, 6.3, 6.683], [6.554, 9.004, 0.046], [8.735, 2.777, 1.301], [4.549, 7.565, 9.492], [9.89, 5.385, 10.04], [4.795, 4.867, 10.131], [3.927, 6.409, 4.307], [4.934, 0.001, 2.42], [9.97, 9.847, 3.912]], "Zr": [[7.789, 5.748, 3.395], [3.456, 3.154, 10.354], [5.968, 7.125, 1.054], [1.618, 5.209, 5.778], [9.458, 0.207, 6.031], [1.973, 2.784, 3.252], [8.401, 7.349, 6.188], [10.456, 3.968, 0.915]]}}, "run_times": ["melt and quench on the learned potential PET-MAD-S 1.6 (with VASP's single points, to correct its pressure), 6 runs (97 to 102 atoms): 5,324 to 8,437 s each on 4 vCPUs (AMD EPYC).", "r²SCAN+rVV10 relaxation in VASP, 6 runs (97 to 102 atoms): 214 to 647 s each on 16 vCPUs (AMD EPYC, Intel Xeon).", "r²SCAN response to a field in VASP, 4 runs (100 to 102 atoms): 773 to 2,454 s each on 16 vCPUs (AMD EPYC, Intel Xeon).", "r²SCAN+rVV10 force constants in VASP, 4 runs (100 to 102 atoms): 571 to 814 s each on 16 vCPUs (AMD EPYC).", "r²SCAN+rVV10 elastic constants in VASP, 6 runs (97 to 102 atoms): 908 to 1,195 s each on 16 vCPUs (AMD EPYC).", "HSE06 levels in VASP, 4 runs (100 to 102 atoms): 206 to 351 s each on 16 vCPUs (AMD EPYC, Intel Xeon).", "r²SCAN optical spectrum in VASP, 4 runs (100 to 102 atoms): 564 to 1,121 s each on 16 vCPUs (AMD EPYC)."]}